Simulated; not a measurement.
{"formula": "Zr2Fe", "space_group": "Pnma", "property": "Bader charges", "method": {"name": "r²SCAN, with Bader's analysis of the density", "program": "our DFT code", "known_error": "In our tests on over 100 crystals, our DFT code's and VASP's mean charges of an element differed by 0.01 e in the median, and by about 0.3 e at most, in perchlorates, where our DFT code's match a calculation with all the electrons."}, "notes": ["Sites are numbered by element in the order of the structure's list, and are given only where an element's atoms differ by 0.05 e or more.", "A Bader charge is not an oxidation state: in a salt it's usually smaller, and in an alloy it also counts how the atoms share the space.", "Our own script averages the atoms' charges, and gives any maximum of the density on a bond between two like atoms of a non-metal or metalloid to those atoms.", "Electrons between the atoms, as in an electride, count as an atom's unless the density has a maximum there.", "The remaining notes are on the crystal's structure and ground state.", "r²SCAN puts the magnetic metals Cr, Fe and Co too low in energy beside many of their compounds, so one that has been made can seem unstable, most of all where that element is among its competing phases.", "r²SCAN can give a metal moments that are too large, or that the real one lacks, and can choose the wrong order."], "caution": "The crystal's structure or ground state is in some doubt; see the notes after the results.", "structure": {"cell": {"a": 6.452, "b": 4.391, "c": 8.069}, "sites": [["Zr", "4c", 0.0138, 0.25, 0.1782], ["Zr", "4c", 0.1556, 0.25, 0.5792], ["Fe", "4c", 0.2404, 0.25, 0.9041]], "relaxed_in": "r²SCAN", "starting_structure": "a calculated one from the Alexandria database"}, "values": {"mean_charges_e": {"Zr": 0.97, "Fe": -1.94}, "charges_of_unlike_sites_e": {"Zr1": 1.05, "Zr2": 0.89}, "mean_basin_volumes_Å3": {"Zr": 17.1, "Fe": 22.9}}, "ground_state": {"method": "r²SCAN", "program": "our DFT code", "energy_above_hull_meV_per_atom": 150, "magnetic_order": "antiferromagnetic"}, "notes_on_the_results": {"notes": ["The remaining notes are on the crystal's structure and ground state.", "Another structure of this formula, a measured one (COD 1523794) in space group I4/mcm, lies 38 meV per atom below the crystal."]}, "run_times": {"this_property": ["Our DFT code, r²SCAN single point with Bader charges (12 atoms, 360 k-points, spin-polarised): 2.8 min on 16 vCPUs (Intel Xeon)."]}}